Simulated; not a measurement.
{"formula": "Tm2CoGe2", "space_group": "C2/m", "property": "plasma frequency and Fermi velocity", "method": {"name": "r²SCAN", "program": "Our DFT code and BoltzTraP2 26.3.1", "known_error": "In our tests on 28 metals, its plasma frequencies missed the measured ones by 13% in the median and were mostly too high, most of all in the magnets Fe and FeSn, at 1.7 and 2.6 times the measured."}, "notes": ["BoltzTraP2 interpolated the bands from 1170 irreducible k-points. The sums over the Fermi surface are at 300 K, without spin–orbit coupling. The plasma frequency is Drude's, unscreened. All electrons are taken to have one mean free path λ, which isn't calculated. Correlations that make electrons heavier are left out.", "These are the figures of the magnetic order that is given, and can change much with that order.", "The remaining notes are on the crystal's structure and ground state.", "Tm is calculated as trivalent, with its 4f electrons held in the core, so their moment and levels are left out. Its PAW file is pslibrary's, regenerated with an added f projector that was set by agreement with VASP.", "r²SCAN puts the magnetic metals Cr, Fe and Co too low in energy beside many of their compounds, so one that has been made can seem unstable, most of all where that element is among its competing phases."], "caution": "The crystal's structure or ground state is in some doubt; see the notes after the results.", "values": {"plasma_frequency_eV": 2.03, "rms_fermi_velocity_1e5_m_per_s": 2.54, "resistivity_times_mean_free_path_1e-16_ohm_m2": 33.9, "lowest_plasma_frequency_eV": 1.51, "highest_plasma_frequency_eV": 2.63, "resistivity_times_mean_free_path_along_best_axis_1e-16_ohm_m2": 21.7, "resistivity_times_mean_free_path_along_worst_axis_1e-16_ohm_m2": 54.9}, "structure": {"cell": {"a": 10.218, "b": 4.131, "c": 10.017, "beta": 117.27}, "sites": [["Tm", "4i", 0.0075, 0, 0.3334], ["Tm", "4i", 0.1895, 0, 0.1164], ["Co", "4i", 0.2724, 0, 0.6589], ["Ge", "4i", 0.3445, 0, 0.4398], ["Ge", "4i", 0.4853, 0, 0.1211]], "relaxed_in": "r²SCAN", "starting_structure": "a calculated one from the Materials Project"}, "ground_state": {"method": "r²SCAN", "program": "our DFT code", "energy_above_hull_meV_per_atom": 14, "magnetic_order_without_4f_moments": "antiferromagnetic"}, "notes_on_the_results": {"notes": ["The plasma frequency is 2.63 eV along b, 1.77 at 3° from the normal to the ab plane and 1.51 at 3° from a, with a root mean square of 2.03. On their own k-mesh, these sums have 0.46 states per eV and atom at the Fermi level.", "The resistivity times λ is 21.7 × 10⁻¹⁶ Ω m² along b, 41.3 at 11° from the normal to the ab plane and 54.9 at 11° from a, with a harmonic mean of 33.9.", "The remaining notes are on the crystal's structure and ground state.", "DFT often gives a metal weak moments, outside its 4f shells, that the real one lacks, so this one's may not be real."]}, "run_times": {"this_property": ["Our DFT code, r²SCAN single point with band energies, 9 runs (20 atoms, 270 k-points, spin-polarised): from 54 s (bands at 59 k-points) to 3.0 min (bands at 320 k-points) on 16 vCPUs (AMD EPYC), summing to 22 min.", "BoltzTraP2, band interpolation and Boltzmann transport, 4 runs (20 atoms, 20 bands): from 5 s (59 irreducible k-points) to 14 s (1,170 irreducible k-points) on 4 vCPUs (AMD EPYC), summing to 29 s.", "Together these used 5.9 vCPU-hours."]}}